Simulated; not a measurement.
{"formula": "Y12MgCo5", "space_group": "Immm", "property": "orbital make-up of the electronic states", "method": {"name": "r²SCAN, with Löwdin's projections of the states", "program": "our DFT code", "known_error": "In our tests on 61 crystals, our DFT code and VASP agreed within 0.05 eV on a centre and 1 point on a share nine times in ten, but another choice of orbitals often changes a share by 10 to 60% of itself, and typically moves a centre by 0.1 eV, or by 0.3 for an early metal's d and 0.7 for a metal's p."}, "notes": ["Our DFT code projects the states on free atoms' orbitals, made orthogonal by Löwdin's method, and our own script averages over energy, so counts and shares are approximate.", "A shell's centre is the mean energy of the middle 80% of its filled states, over all its element's atoms, and its marks are the means around their 10% and 90% points. Its count includes its share of the bonds, so a formally empty shell has one too.", "Energies are from the Fermi level, and states are counted down to −12 eV, or −17 for Y 4d. A shell may have gaps between its marks, so its centre is a mean and needn't be a level. Weight in a distant band can pull a mark far out, and the centre too.", "Densities of states are of both spins, and are converged to about 5%, except beside narrow peaks and in dips. Those at the Fermi level are averaged over about 0.1 eV, so beside a steep edge they take in its tail.", "The rest of the states lies in shells that aren't named, such as most elements' outer s, or in no orbital, as between the atoms. Most metals' empty p shells aren't projected on, so their neighbours' counts and shares take in part of that weight.", "The d shell of Y is wide enough to take in part of the neighbours' states, so its weight in the filled states and at the Fermi level can be too high.", "The remaining notes are on the crystal's structure and ground state.", "r²SCAN puts the magnetic metals Cr, Fe and Co too low in energy beside many of their compounds, so one that has been made can seem unstable, most of all where that element is among its competing phases.", "r²SCAN can give a metal moments that are too large, or that the real one lacks, and can choose the wrong order."], "structure": {"cell": {"a": 9.506, "b": 9.584, "c": 9.994}, "sites": [["Y", "8l", 0, 0.1964, 0.2894], ["Y", "8m", 0.3041, 0, 0.1841], ["Y", "8n", 0.2115, 0.3182, 0], ["Mg", "2a", 0, 0, 0], ["Co", "2c", 0.5, 0.5, 0], ["Co", "4h", 0, 0.3823, 0.5], ["Co", "4j", 0.5, 0, 0.3919]], "relaxed_in": "r²SCAN", "starting_structure": "a calculated one from the Alexandria database"}, "values": {"filled_shells": {"Y 4d": {"electrons_per_atom": 2.1, "centre_eV": -1.37, "lower_mark_eV": -2.9, "upper_mark_eV": -0.3}, "Co 3d": {"electrons_per_atom": 7.9, "centre_eV": -1.91, "lower_mark_eV": -3.1, "upper_mark_eV": -0.8}}, "states_at_the_fermi_level_per_eV_per_atom": 0.76, "mean_states_per_eV_per_atom_in_ranges_from_the_fermi_level": {"−1.5 to 0 eV": 1.14, "−0.3 to 0 eV": 0.84, "0 to 0.3 eV": 0.85, "0 to 1.5 eV": 1.13}, "shares_at_the_fermi_level_percent": {"Y 4d": 65, "Co 3d": 15, "the rest": 20}, "states_at_the_fermi_level_per_eV_per_atom_of_its_element": {"Y 4d": 0.74, "Co 3d": 0.43}}, "ground_state": {"method": "r²SCAN", "program": "our DFT code", "energy_above_hull_meV_per_atom": 7, "magnetic_order": "antiferromagnetic"}, "notes_on_the_results": {"notes": ["Within 1.5 eV of the Fermi level the density of states, per eV and atom and averaged over about 0.1 eV, is highest (1.64) at +1.30 eV. Within 1.5 eV of the Fermi level it is lowest (0.62) at +0.45 eV."]}, "run_times": {"this_property": ["Our DFT code, r²SCAN single point with density of states (36 atoms, 4×4×4 k-mesh, 7×7×7 k-mesh for the density of states, spin-polarised): 17 min on 16 vCPUs (AMD EPYC)."]}}